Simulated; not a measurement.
{"formula": "CsK(BH4)2", "space_group": "R-3m", "property": "electric field gradients and quadrupole couplings", "method": {"name": "r²SCAN", "program": "dft", "known_error": "In our tests on 74 crystals, 83 quadrupole couplings of various elements lay typically 10% from the measured ones, and within 25% four times in five, though small ones can be far off."}, "notes": ["The gradients are for atoms at rest. Vzz is the tensor's principal value of largest size. A coupling is the size of eQVzz/h, for the isotope's tabulated quadrupole moment Q (Stone, IAEA, INDC(NDS)-0833, 2021). A site's number counts its element's sites in the structure's order.", "Our tests had no ²H.", "The remaining notes are on the crystal's structure and ground state.", "The gap in r²SCAN is typically 20 to 30% too narrow, by our tests."], "values": {"sites": {"Cs": {"Vzz_1e21_V_per_m2": -2.09, "asymmetry": 0.0, "isotope": "133Cs", "quadrupole_coupling_size_MHz": 0.174, "highest_NQR_line_MHz": 0.037}, "K": {"Vzz_1e21_V_per_m2": 0.028, "asymmetry": 0.0, "isotope": "39K", "quadrupole_coupling_size_MHz": 0.041, "highest_NQR_line_MHz": 0.021}, "B": {"Vzz_1e21_V_per_m2": -0.127, "asymmetry": 0.0, "Vzz_axis": "along c (towards a neighbouring H)", "isotope": "11B", "quadrupole_coupling_size_MHz": 0.124, "highest_NQR_line_MHz": 0.062}, "H1": {"Vzz_1e21_V_per_m2": 1.8, "asymmetry": 0.0, "isotope": "2H", "quadrupole_coupling_size_MHz": 0.124, "highest_NQR_line_MHz": 0.093}, "H2": {"Vzz_1e21_V_per_m2": 1.8, "asymmetry": 0.02, "isotope": "2H", "quadrupole_coupling_size_MHz": 0.124, "highest_NQR_line_MHz": 0.094}}}, "structure": {"cell": {"a": 4.961, "c": 23.698}, "sites": [["Cs", "3a", 0, 0, 0], ["K", "3b", 0, 0, 0.5], ["B", "6c", 0, 0, 0.2392], ["H", "6c", 0, 0, 0.1875], ["H", "18h", 0.1342, 0.8658, 0.2568]], "relaxed_in": "r²SCAN", "starting_structure": "a calculated one, made by putting other elements into a structure from the Materials Project or the Crystallography Open Database and relaxing it with the learned potential PET-OMat"}, "ground_state": {"method": "r²SCAN", "program": "dft", "energy_above_hull_meV_per_atom": 2, "magnetic_order": "none"}, "notes_on_the_results": {"notes": ["By Löwdin's projections, B's p orbital along the axis of Vzz holds 0.96 electrons, and the two across it 0.93 each on average. These counts move charge from anions to cations, so they compare only between sites with like neighbours, and to about 0.03 electron. In our tests an imbalance of under 0.2 electron followed the gradient poorly."]}, "run_times": {"this_property": ["r²SCAN single point with electric field gradients (12 atoms, 256 k-points): 9 s on 4 vCPUs (Intel Xeon).", "r²SCAN single point (12 atoms, 256 k-points): 10 s on 4 vCPUs (Intel Xeon).", "Together these used 76 vCPU-seconds."]}}